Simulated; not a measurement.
{"formula": "TaCoRhCu", "space_group": "Pmmm", "property": "relaxed structure and formation energy", "method": {"name": "r²SCAN", "program": "dft", "known_error": "On alloys and other crystals with few anions or none in our tests, it missed measured formation enthalpies by 0.05 eV per atom and volumes by 1.5% on average. Its competing phases and elements may have used any of our builds. Put on one zero, their energies agreed within 0.13 meV per atom in nine of ten, but about one magnetic run in fifty ended in another state."}, "notes": ["A learned potential took the relaxation's first steps, and DFT finished it. No distortion of lower symmetry was looked for, except any that an order of spins or orbitals brings, so the crystal may be unstable against one.", "The values with spin–orbit coupling rest on a further run, with no atom moved. All the others leave it out.", "The hull is built from a list of measured and predicted phases of these elements, in the same method. Most of those were relaxed by a learned potential and then loosely by DFT, which in a few left the potential's cell as it was.", "In our tests the cohesive energies of 22 transition metals missed by 0.4 eV per atom on average, and a compound carries its elements' errors in proportion.", "The states at the Fermi level are averaged over about 0.1 eV.", "Our list of phases has no other structure of this formula, so none was compared.", "r²SCAN puts the magnetic metals Cr, Fe and Co too low in energy beside many of their compounds, so one that has been made can seem unstable, most of all where that element is among its competing phases. In our tests, the formation energies of CoSb, Co₂P, Zr₂Co, HfCo₂, FeGe, FeSi and Cr₃Si lay about 0.1 to 0.2 eV per atom above measured ones, but those of Pt's alloys with Cr or Fe (CrPt₃, FePt, FePt₃ and Fe₃Pt) lay about as far below."], "values": {"formation_energy_eV_per_atom": -0.227, "energy_above_hull_meV_per_atom": 69, "cohesive_energy_eV_per_atom": 5.73, "band_gap_eV": 0.0, "states_at_fermi_level_per_eV_per_atom": 0.17, "unenhanced_sommerfeld_coefficient_mJ_per_K2_per_mol_of_atoms": 0.39, "density_g_per_cm3": 12.91, "volume_Å3_per_atom": 13.06, "magnetic_order": "none", "formation_energy_with_spin_orbit_eV_per_atom": -0.232, "band_gap_with_spin_orbit_eV": 0.0, "states_at_fermi_level_with_spin_orbit_per_eV_per_atom": 0.16, "dimensions_of_bonding": 3, "is_polar": false, "nearest_neighbours_Å": {"Rh–Cu": 2.58, "Ta–Co": 2.58}, "neighbours": {"Ta": "4 Co at 2.58 Å, 4 Rh at 2.62 Å and 4 Cu at 2.74 Å [cuboctahedron]", "Co": "4 Ta at 2.58 Å, 4 Cu at 2.62 Å and 4 Rh at 2.74 Å [cuboctahedron]", "Rh": "4 Cu at 2.58 Å, 4 Ta at 2.62 Å and 4 Co at 2.74 Å [cuboctahedron]", "Cu": "4 Rh at 2.58 Å, 4 Co at 2.62 Å and 4 Ta at 2.74 Å [cuboctahedron]"}, "shortest_distances_of_other_pairs_Å": {"Ta–Ta": 3.47, "Co–Co": 3.47, "Rh–Rh": 3.47, "Cu–Cu": 3.47}, "lowest_mixture_of_other_formulas": [{"formula": "TaRh2Cu", "space_group": "I4/mmm", "share_of_atoms": 0.5, "formation_energy_eV_per_atom": -0.489, "structure_is_from": "Alexandria"}, {"formula": "TaCo", "space_group": "Pm-3m", "share_of_atoms": 0.25, "formation_energy_eV_per_atom": -0.207, "structure_is_from": "the Materials Project"}, {"formula": "Co", "share_of_atoms": 0.125}, {"formula": "Cu", "share_of_atoms": 0.125}], "energy_above_that_mixture_meV_per_atom": 69}, "structure": {"cell": {"a": 3.469, "b": 3.824, "c": 3.938}, "sites": [["Ta", "1a", 0, 0, 0], ["Co", "1f", 0.5, 0.5, 0], ["Rh", "1d", 0.5, 0, 0.5], ["Cu", "1g", 0, 0.5, 0.5]], "relaxed_in": "r²SCAN", "before_relaxation": {"source": "a calculated one from the Alexandria database", "space_group": "Pmmm", "cell": {"a": 3.526, "b": 3.843, "c": 3.979}, "sites": [["Ta", "1a", 0, 0, 0], ["Co", "1f", 0.5, 0.5, 0], ["Rh", "1d", 0.5, 0, 0.5], ["Cu", "1g", 0, 0.5, 0.5]]}}, "notes_on_the_results": {"notes": ["The formation energy is relative to bcc Ta, ferromagnetic fcc Co (lower in r²SCAN than its usual form), fcc Rh and fcc Cu.", "No lower state came from starting with parallel or opposed spins.", "Its electrons could fill whole bands, but these overlap the next by at least 1.96 eV."]}, "run_times": {"relaxation_and_ground_state": ["The learned potential PET-OMat, first guess at the structure, which DFT may not use (4 atoms): 13 s on 4 vCPUs (AMD EPYC).", "r²SCAN single point, 13 runs: from 7 s (4 atoms, 784 k-points, light settings) to 30 s (8 atoms, 432 k-points, spin-polarised, light settings) on 4 vCPUs (AMD EPYC), summing to 3.1 min.", "r²SCAN relaxation (4 atoms, 686 k-points, 6 steps): 14 s on 4 vCPUs (AMD EPYC).", "r²SCAN relaxation (4 atoms, 4,004 k-points, 5 steps): 16 s on 16 vCPUs (AMD EPYC).", "r²SCAN single point with band energies (4 atoms, 784 k-points, bands at 615 k-points): 15 s on 4 vCPUs (AMD EPYC).", "r²SCAN single point with density of states (4 atoms, 2,662 k-points): 21 s on 4 vCPUs (AMD EPYC).", "r²SCAN+SOC single point with density of states (4 atoms, 2,662 k-points): 27 s on 16 vCPUs (AMD EPYC).", "Together these used 28 vCPU-minutes."]}}